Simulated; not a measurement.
{"formula": "NaPd3Ge2", "space_group": "Imma", "property": "orbital make-up of the electronic states", "method": {"name": "r²SCAN, with Löwdin's projections of the states", "program": "our DFT code", "known_error": "In our tests on 61 crystals, our DFT code and VASP agreed within 0.05 eV on a centre and 1 point on a share nine times in ten, but another choice of orbitals often changes a share by 10 to 60% of itself, and typically moves a centre by 0.1 eV, or by 0.3 for an early metal's d and 0.7 for a metal's p."}, "notes": ["Our DFT code projects the states on free atoms' orbitals, made orthogonal by Löwdin's method, and our own script averages over energy, so counts and shares are approximate.", "A shell's centre is the mean energy of the middle 80% of its filled states, over all its element's atoms, and its marks are the means around their 10% and 90% points. Its count includes its share of the bonds, so a formally empty shell has one too.", "Energies are from the Fermi level, and states are counted down to −12 eV, or −17 for Ge 4s and Ge 4p. A shell may have gaps between its marks, so its centre is a mean and needn't be a level. Weight in a distant band can pull a mark far out, and the centre too.", "Densities of states are of both spins, and are converged to about 5%, except beside narrow peaks and in dips. Those at the Fermi level are averaged over about 0.1 eV, so beside a steep edge they take in its tail.", "The rest of the states lies in shells that aren't named, such as most elements' outer s, or in no orbital, as between the atoms. Most metals' empty p shells aren't projected on, so their neighbours' counts and shares take in part of that weight."], "structure": {"cell": {"a": 7.294, "b": 10.011, "c": 5.8}, "sites": [["Na", "4e", 0, 0.25, 0.7126], ["Pd", "4c", 0.25, 0.25, 0.25], ["Pd", "8f", 0.2991, 0, 0], ["Ge", "8h", 0, 0.0786, 0.1859]], "relaxed_in": "r²SCAN", "starting_structure": "a calculated one from the Open Quantum Materials Database"}, "values": {"filled_shells": {"Pd 4d": {"electrons_per_atom": 9.4, "centre_eV": -3.38, "lower_mark_eV": -5.3, "upper_mark_eV": -1.9}, "Ge 4s": {"electrons_per_atom": 1.4, "centre_eV": -9.48, "lower_mark_eV": -11.2, "upper_mark_eV": -3.6}, "Ge 4p": {"electrons_per_atom": 2.9, "centre_eV": -3.82, "lower_mark_eV": -6.6, "upper_mark_eV": -0.9}}, "states_at_the_fermi_level_per_eV_per_atom": 0.2, "mean_states_per_eV_per_atom_in_ranges_from_the_fermi_level": {"−1.5 to 0 eV": 0.33, "−0.3 to 0 eV": 0.27, "0 to 0.3 eV": 0.2, "0 to 1.5 eV": 0.28}, "shares_at_the_fermi_level_percent": {"Pd 4d": 40, "Ge 4p": 40, "Ge 4s": 8, "the rest": 12}, "states_at_the_fermi_level_per_eV_per_atom_of_its_element": {"Pd 4d": 0.16, "Ge 4s": 0.049, "Ge 4p": 0.23}}, "ground_state": {"method": "r²SCAN", "program": "our DFT code", "energy_above_hull_meV_per_atom": 0, "magnetic_order": "none"}, "notes_on_the_results": {"notes": ["Within 1.5 eV of the Fermi level the density of states, per eV and atom and averaged over about 0.1 eV, is highest (0.56) at the lower end of that range. Within 1.5 eV of the Fermi level it is lowest (0.19) at +0.05 eV."]}, "run_times": {"this_property": ["Our DFT code, r²SCAN single point with density of states (12 atoms, 8×8×8 k-mesh, 15×15×15 k-mesh for the density of states): 60 s on 16 vCPUs (AMD EPYC)."]}}